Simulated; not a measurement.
{"formula": "EuAgSb", "space_group": "P6_3/mmc", "property": "Mössbauer parameters", "of": {"nucleus": "151Eu"}, "method": {"name": "r²SCAN+rVV10", "program": "dft", "known_error": "In our tests its isomer shifts missed 26 measured ones by 1.3 mm/s on average, of a range of 14."}, "notes": ["The parameters are for atoms at rest. Velocities are for the γ ray of 21.54 keV. The coupling is eQVzz, for the ground level's tabulated quadrupole moment Q of +903 mb (Stone, IAEA, INDC(NDS)-0833, 2021).", "The isomer shift is against EuF₃, from the density at the nucleus by a straight line that is fitted to the measured shifts of 26 sites. It spreads the shifts of Eu(II) about half as widely again as they are measured. For Eu(III) it has held only in oxides and a fluoride. Beside Cl and Br, r²SCAN left that ion partly divalent, and its shift 4 mm/s too low. We haven't compared this nucleus's calculated couplings with measured ones.", "Spin–orbit coupling is left out, which can move the gradients at and beside Eu and Sb. In our tests it moved some heavy elements' by next to nothing, and Bi's in Bi₂Se₃ by over half.", "The gradients are those of the magnetic state, whose order, uneven filling of the orbitals or slight distortion can give a site a gradient or an asymmetry that the structure's symmetry forbids.", "In a metal, Eu that is really trivalent or of intermediate valence can come out too nearly divalent, with a shift that is several mm/s too low.", "The remaining notes are on the crystal's structure and ground state.", "r²SCAN puts Eu's filled 4f levels too high, which narrows the gap of a compound of divalent Eu or closes it, and its volume can be 5% too small."], "caution": "The crystal's structure or ground state is in some doubt; see the notes after the results.", "values": {"sites": {"Eu": {"isomer_shift_mm_per_s": -11.3, "quadrupole_coupling_mm_per_s": 0.96, "Vzz_1e21_V_per_m2": 0.76, "asymmetry": 0, "Vzz_axis": "along c"}}}, "structure": {"cell": {"a": 4.745, "c": 8.111}, "sites": [["Eu", "2a", 0, 0, 0], ["Ag", "2c", "1/3", "2/3", 0.25], ["Sb", "2d", "1/3", "2/3", 0.75]], "relaxed_in": "r²SCAN+rVV10", "starting_structure": "a measured one from the Crystallography Open Database"}, "ground_state": {"method": "r²SCAN+rVV10", "program": "dft", "energy_above_hull_meV_per_atom": 0, "magnetic_order": "ferromagnetic"}, "notes_on_the_results": {"notes": ["No hyperfine field is given, since in our tests at Eu and Gd its contact part was 3 to 8 times the whole measured field.", "The remaining notes are on the crystal's structure and ground state.", "Spin–orbit coupling takes the ground state's density of states at the Fermi level from 0.16 to 0.39 per eV per atom.", "r²SCAN+rVV10 can choose the wrong magnetic order in a metal."]}, "run_times": {"this_property": ["r²SCAN+rVV10 single point with electric field gradients, 2 runs (6 atoms, spin-polarised): 30 s (1,568 k-points) and 57 s (2,890 k-points) on 16 vCPUs (AMD EPYC)."]}}